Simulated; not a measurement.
{"conductor": "WC (WC type)", "boundary": "(41-53) twin boundary", "disorientation_deg": 64, "series": ["The resistance of grain boundaries in WC (WC type): twins by 180° about the boundary's normal", "The resistance of the (41-53) twin boundary in WC type conductors"], "method": "Landauer transmission at zero bias between two semi-infinite perfect crystals, from plane-wave PAW DFT in our DFT code, in r²SCAN, PBEsol, LAK (the meta-GGA of Lebeda, Aschebrock and Kümmel) and PBEsol+SOC (with spin–orbit coupling), all on one structure. The junction's potential comes from a slab of 286 atoms, with about 25 Å or more of each crystal, k-points that span 57 Å or more, Fermi–Dirac occupations at 300 K and no search for lower electronic states. Each crystal's potential comes from a bulk run of its own. The plane waves fade out smoothly around 390 eV in r²SCAN, 390 eV in PBEsol, 570 eV in LAK and 390 eV in PBEsol+SOC. The conductance per area, G, is averaged over the electrons' energies at 300 K, with the atoms at rest, and is summed over 958 inequivalent k-points in r²SCAN, which the program refined. With G₁ and G₂ the perfect crystals' ballistic conductances, the specific resistance is 1/G − (1/G₁ + 1/G₂)/2, a formula that takes the arriving electrons' directions to be randomised. 1 fΩ m² is 10⁻¹⁵ Ω m². In r²SCAN, PBEsol, LAK and PBEsol+SOC we left out the program's second self-consistent run, at 300 K and on refined k-points.", "structure_found_by": "The clean boundary is flat, ordered and at 0 K. 954 trials on interatomic potentials, ranked by the learned potential PET-MAD, proposed its forms, at the crystal's own composition. r²SCAN relaxed the best in a periodic bicrystal, whose boundaries are about 12 Å apart, and this is the lowest that ended soundly, or the simplest that ties with it. It was then set between two perfect crystals at r²SCAN's lattice, which were held at the offset of that bicrystal's grains, and r²SCAN relaxed the 18 Å between them again, in a slab with about 7 Å or more of each.", "tests": "On 15 ordered grain boundaries in 11 conductors, 25 Å of each crystal in the slab changed the resistance by at most 0.5%. Relaxing a region about 10 Å thicker around each of those boundaries changed its resistance by at most 2%. As a second code, SIESTA with TBtrans repeated 200 of our smaller ordered boundaries in PBEsol, on the same structures and by the same formula. Of those, 95 had a guest, and 183 were drawn at random. It gave no result on 2 more. Our DFT code's whole resistance differed from SIESTA's by a median 1.3%, and by at most 20%.", "lab_check": "We found no usable measurement of the resistance of a boundary or fault in such a compound. On elemental metals' clean boundaries this method missed its lab check, as in earlier studies, since real polycrystals resisted up to several times as much.", "results": {"r²SCAN": {"specific_resistance_fOhm_m2": 6.1, "conductance_per_fOhm_m2": 0.1026, "perfect_crystal's_ballistic_conductance_per_fOhm_m2": 0.274, "percent_of_channels_reflected": 62.6, "program's_estimate_of_the_k_sum's_error_in_the_conductance_percent": 0.7}, "PBEsol": {"specific_resistance_fOhm_m2": 5.27, "conductance_per_fOhm_m2": 0.1173, "perfect_crystal's_ballistic_conductance_per_fOhm_m2": 0.307, "percent_of_channels_reflected": 61.8, "program's_estimate_of_the_k_sum's_error_in_the_conductance_percent": 0.7}, "LAK": {"specific_resistance_fOhm_m2": 7.36, "conductance_per_fOhm_m2": 0.08222, "perfect_crystal's_ballistic_conductance_per_fOhm_m2": 0.208, "percent_of_channels_reflected": 60.5, "program's_estimate_of_the_k_sum's_error_in_the_conductance_percent": 0.7}, "PBEsol+SOC": {"specific_resistance_fOhm_m2": 6.08, "conductance_per_fOhm_m2": 0.1034, "perfect_crystal's_ballistic_conductance_per_fOhm_m2": 0.278, "percent_of_channels_reflected": 62.8, "program's_estimate_of_the_k_sum's_error_in_the_conductance_percent": 0.7}}, "range_across_methods_as_percent_of_their_mean": 33.9, "resistivity_that_one_such_boundary_across_a_line_every_10_nm_would_add_uOhm_cm": {"r²SCAN": 61.0, "PBEsol": 52.7, "LAK": 73.6, "PBEsol+SOC": 60.8}, "copper_calculated_likewise": {"boundary": "Σ5 (210)[001] symmetric tilt boundary", "specific_resistance_fOhm_m2": {"r²SCAN": 0.142, "PBEsol": 0.14, "LAK": 0.146}, "this_boundary's_over_that": {"r²SCAN": 43, "PBEsol": 38, "LAK": 50}}, "the_boundary": {"about": "In r²SCAN, for the clean boundary in the periodic bicrystal. A bond joins unlike atoms within 2.75 Å. An atom is disturbed if its neighbours lie, as a root mean square, over a tenth of the shortest bond from their places in either grain.", "lattice_constants_A": [2.913, 2.913, 2.836], "energy_J_m2": 4.048, "excess_volume_A3_per_A2": 0.23, "repeat's_area_A2": 43.8, "the_boundary's_plane_is": "no mirror or glide plane", "disturbed_atoms_per_nm2": 45.7, "net_bonds_missing_per_nm2": 11.4, "shortest_distances_A": {"bicrystal": {"C–C": 1.5, "C–W": 2.03, "W–W": 2.49}, "bulk": {"C–C": 2.84, "C–W": 2.2, "W–W": 2.84}}}, "its_electrons": {"method": "r²SCAN", "percent_reflected_at_0.15_eV_below_the_Fermi_level_at_it_and_0.15_eV_above": [64, 63, 55], "least_and_most_Bader_charge_e": {"between_the_crystals": {"W": [0.9, 1.52], "C": [-1.5, -1.01]}, "in_the_lower_crystal": {"W": 1.49, "C": -1.49}}}, "structure": {"repeat_in_the_plane_A": [[5.7872, 0.0, 0.0], [0.5801, 7.5683, 0.0]], "lower_crystal": {"fills_the_heights_below_A": 3.017, "vectors_A": [[5.7872, 0.0, 0.0], [0.5801, 7.5683, 0.0], [-2.1989, 1.8499, 0.4757]], "atoms_A": [["W", 3.3, 5.066, 5.99], ["C", 1.872, 5.234, 7.655]]}, "atoms_between_A": [["W", 5.498, 1.534, 3.133], ["C", 5.463, 3.721, 3.373], ["W", 3.299, 3.384, 3.61], ["C", 3.262, 5.57, 3.849], ["W", 1.102, 5.235, 4.088], ["C", 1.063, 7.421, 4.325], ["W", 4.69, 7.084, 4.561], ["C", 4.07, 1.703, 4.798], ["W", 1.91, 1.366, 5.038], ["C", 1.872, 3.552, 5.276], ["W", 5.499, 3.217, 5.513], ["C", 5.46, 5.401, 5.755], ["W", 3.301, 5.065, 5.988], ["C", 3.259, 7.245, 6.224], ["W", 1.099, 6.915, 6.464], ["C", 0.483, 1.532, 6.705], ["W", 4.109, 1.192, 6.928], ["C", 4.075, 3.387, 7.175], ["W", 1.909, 3.053, 7.414], ["C", 1.871, 5.227, 7.668], ["W", 5.502, 4.914, 7.897], ["C", 5.457, 7.087, 8.145], ["W", 3.293, 6.734, 8.362], ["C", 2.672, 1.358, 8.555], ["W", 0.51, 1.033, 8.845], ["C", 0.506, 3.233, 9.096], ["W", 4.132, 2.861, 9.27], ["C", 4.083, 5.102, 9.551], ["W", 1.916, 4.75, 9.831], ["C", 1.826, 6.902, 10.008], ["W", 5.522, 6.612, 10.349], ["C", 4.868, 1.229, 10.507], ["W", 2.692, 0.776, 10.63], ["C", 2.718, 3.007, 10.838], ["W", 0.573, 2.744, 11.244], ["W", 4.076, 4.514, 11.581], ["C", 0.431, 4.882, 11.763], ["C", 1.696, 1.452, 12.336], ["C", 4.447, 7.278, 12.37], ["W", 3.858, 1.975, 12.516], ["W", 0.21, 0.158, 12.87], ["C", 0.993, 5.608, 12.951], ["W", 3.032, 5.866, 13.395], ["C", 3.207, 3.71, 13.605], ["W", 5.315, 3.993, 13.857], ["C", 5.31, 1.808, 14.121], ["W", 1.685, 2.164, 14.303], ["C", 2.267, 7.555, 14.547], ["W", 3.868, 0.297, 14.773], ["C", 4.493, 5.692, 15.019], ["W", 0.859, 6.033, 15.227], ["C", 0.933, 3.846, 15.494], ["W", 3.09, 4.185, 15.718], ["C", 3.104, 1.983, 15.966], ["W", 5.268, 2.326, 16.219], ["C", 5.293, 0.136, 16.44], ["W", 1.672, 0.481, 16.677], ["C", 2.289, 5.865, 16.91], ["W", 4.454, 6.201, 17.155], ["C", 4.496, 4.016, 17.394], ["W", 0.872, 4.351, 17.632], ["C", 0.909, 2.163, 17.872], ["W", 3.068, 2.499, 18.11], ["C", 3.103, 0.313, 18.344], ["W", 5.265, 0.65, 18.584], ["C", 5.883, 6.031, 18.819], ["W", 2.256, 6.371, 19.056], ["C", 2.294, 4.182, 19.294], ["W", 4.456, 4.519, 19.535], ["C", 4.493, 2.332, 19.773], ["W", 0.868, 2.67, 20.011], ["C", 0.904, 0.483, 20.249], ["W", 3.066, 0.819, 20.486], ["C", 3.683, 6.201, 20.723], ["W", 5.844, 6.538, 20.962], ["C", 5.883, 4.351, 21.199]], "upper_crystal": {"fills_the_heights_above_A": 21.317, "vectors_A": [[-5.7872, 0.0, 0.0], [-0.5801, -7.5683, 0.0], [2.1989, -1.8499, 0.4757]], "atoms_A": [["W", 3.067, 2.502, 18.106], ["C", 4.495, 2.334, 19.771]]}}, "run_times": ["r²SCAN relaxation between two leads, in our DFT code (134 atoms): 432 s on 32 vCPUs (Intel Xeon).", "r²SCAN transmission in our DFT code, in which at least one calculation stopped for want of memory (286 atoms): 1,296 s on 32 vCPUs (Intel Xeon).", "r²SCAN transmission in our DFT code (286 atoms): 407 s on one H100.", "PBEsol transmission in our DFT code, in which at least one calculation stopped for want of memory (286 atoms): 928 s on 32 vCPUs (AMD EPYC 9755).", "PBEsol transmission in our DFT code (286 atoms): 367 s on one H100.", "LAK transmission in our DFT code, in which at least one calculation stopped for want of memory: 206 s on 32 vCPUs (Intel Xeon).", "LAK transmission in our DFT code (286 atoms): 684 s on one H100.", "transmission in our DFT code, with no result as it ran out of memory: 184 s on one H100.", "PBEsol+SOC transmission in our DFT code, in which at least one calculation stopped for want of memory: 3 s on 32 vCPUs (AMD EPYC).", "PBEsol+SOC transmission in our DFT code (286 atoms): 3,997 s on one H100."]}